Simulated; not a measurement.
{"formula": "ZrTi3Zn", "space_group": "P-1", "property": "magnetic ground state among collinear orders", "method": {"name": "r²SCAN", "program": "dft", "known_error": "On metals with no moment on V to Ni or in an f shell in our tests, it told rightly whether a magnet has a net moment or is an antiferromagnet in 4 of 7, gave moments to 7 of 18 that have no magnetic order, and made weak magnets' moments several times too large. Its competing phases and elements may have used any of our builds. Put on one zero, their energies agreed within 0.13 meV per atom in nine of ten, but about one magnetic run in fifty ended in another state."}, "notes": ["The moments are spins alone, and a site's is that within a sphere whose radius is about 0.4 of its atom's shortest bond.", "A label such as Ti1 counts that element's sites, in the structure's order."], "caution": "Some of these results are doubtful; see the notes after them.", "structure": {"cell": {"a": 5.265, "b": 5.298, "c": 6.926, "alpha": 74.07, "beta": 73.59, "gamma": 86.78}, "sites": [["Zr", "2i", 0.4325, 0.1779, 0.1478], ["Ti", "2i", 0.1846, 0.8454, 0.596], ["Ti", "2i", 0.1855, 0.6107, 0.3007], ["Ti", "2i", 0.3376, 0.309, 0.6547], ["Zn", "1a", 0, 0, 0], ["Zn", "1c", 0, 0.5, 0]], "relaxed_in": "r²SCAN", "starting_structure": "a calculated one from the Alexandria database"}, "values": {"magnetic_order": "antiferromagnetic", "kind_of_order_is_decided_in_this_method": false, "net_moment_μB_per_formula_unit": 0.0, "site_moments_μB": {"Zr": [0.06, -0.06], "Ti1": [0.21, -0.21]}, "list_of_orders": [{"order": "the ground state's order (spins opposed in all of the Ti1–Ti1 pairs at 2.85 Å)", "energy_meV_per_magnetic_atom": -1.0}, {"order": "no moments", "energy_meV_per_magnetic_atom": 0}]}, "ground_state": {"method": "r²SCAN", "program": "dft", "energy_above_hull_meV_per_atom": 74}, "notes_on_the_results": {"notes": ["By their coarse meshes of k-points, the list's energies can be several meV off.", "The magnetic order is undecided, since the lowest states are too close to rank with confidence. The values are for one of them. Spins are opposed in all of the Ti1–Ti1 pairs at 2.85 Å and in all at 3.52 Å. The spins form alternating (101) layers, 2.0 to 2.6 Å apart. DFT often gives a metal weak moments that the real one lacks, so this one's may not be real.", "This is the lowest state found from 14 collinear starts. The list's distances and energies, per magnetic atom, are from rougher runs with fewer k-points, on the structure relaxed from parallel spins. With the full k-points, and relaxed only where that promised a gain, this state lies 0.9 meV per magnetic atom below the state without moments. Relaxing this order promised next to no gain, so its structure is the one to which the parallel start relaxed. The atoms that count as magnetic here are 1/3 of the Ti."]}}